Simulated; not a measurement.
{"formula": "C18H26N4O12Zn", "space_group": "P-1", "property": "Bader charges", "method": {"name": "r²SCAN+rVV10, with Bader's analysis of the density", "program": "our DFT code", "known_error": "In our tests on over 100 crystals, our DFT code's and VASP's mean charges of an element differed by 0.01 e in the median, and by about 0.3 e at most, in perchlorates, where our DFT code's match a calculation with all the electrons."}, "notes": ["Sites are numbered by element in the order of the structure's list, and are given only where an element's atoms differ by 0.05 e or more.", "A Bader charge is not an oxidation state: in a salt it's usually smaller, and in an alloy it also counts how the atoms share the space.", "Our own script averages the atoms' charges, and gives any maximum of the density on a bond between two like atoms of a non-metal or metalloid to those atoms.", "The remaining notes are on the crystal's structure and ground state.", "The gap in r²SCAN+rVV10 is typically 20 to 30% too narrow, by our tests."], "values": {"mean_charges_e": {"N": -1.24, "H": 0.33, "Zn": 1.38, "C": 0.57, "O": -1.27}, "charges_of_unlike_sites_e": {"N1": -1.14, "N2": -1.34, "H1": 0.63, "H2": 0.11, "H3": 0.49, "H4": 0.08, "H5": 0.06, "H6": 0.62, "H7": 0.1, "H8": 0.11, "H9": 0.11, "H10": 0.54, "H11": 0.62, "H12": 0.65, "H13": 0.13, "C1": 0.28, "C2": 1.78, "C3": 0.26, "C4": -0.01, "C5": 0.56, "C6": -0.01, "C7": 1.75, "C8": 0.53, "C9": 0.0}, "mean_basin_volumes_Å3": {"N": 12.0, "H": 3.9, "Zn": 9.3, "C": 8.1, "O": 17.0}}, "structure": {"cell": {"a": 6.577, "b": 8.204, "c": 10.206, "alpha": 78.91, "beta": 80.72, "gamma": 72}, "sites": [["N", "2i", 0.1717, 0.8733, 0.567], ["N", "2i", 0.288, 0.8209, 0.0326], ["H", "2i", 0.0607, 0.4959, 0.6881], ["H", "2i", 0.0676, 0.6914, 0.4939], ["H", "2i", 0.0968, 0.8503, 0.6635], ["H", "2i", 0.1561, 0.8467, 0.3704], ["H", "2i", 0.1392, 0.4768, 0.9383], ["H", "2i", 0.1766, 0.2967, 0.7231], ["H", "2i", 0.1913, 0.674, 0.2049], ["H", "2i", 0.2476, 0.0894, 0.6052], ["H", "2i", 0.2565, 0.0738, 0.4335], ["H", "2i", 0.3326, 0.7941, 0.5664], ["H", "2i", 0.3321, 0.3362, 0.3634], ["H", "2i", 0.3354, 0.3707, 0.5086], ["H", "2i", 0.4383, 0.5189, 0.7656], ["Zn", "1a", 0, 0, 0], ["C", "2i", 0.0632, 0.8271, 0.4679], ["C", "2i", 0.1613, 0.2413, 0.1638], ["C", "2i", 0.1666, 0.0594, 0.5323], ["C", "2i", 0.301, 0.3926, 0.9481], ["C", "2i", 0.3276, 0.6905, 0.1338], ["C", "2i", 0.3422, 0.2584, 0.056], ["C", "2i", 0.3869, 0.0033, 0.8314], ["C", "2i", 0.4478, 0.8482, 0.9393], ["C", "2i", 0.4662, 0.4186, 0.8519], ["O", "2i", 0.0342, 0.1603, 0.1498], ["O", "2i", 0.1385, 0.3252, 0.259], ["O", "2i", 0.1513, 0.394, 0.6496], ["O", "2i", 0.1911, 0.0977, 0.8429], ["O", "2i", 0.4261, 0.3481, 0.4237], ["O", "2i", 0.4736, 0.9699, 0.2598]], "relaxed_in": "r²SCAN+rVV10", "starting_structure": "a measured one from the Crystallography Open Database"}, "ground_state": {"method": "r²SCAN+rVV10", "program": "our DFT code", "energy_above_hull_meV_per_atom": 141, "magnetic_order": "none"}, "run_times": {"this_property": ["Our DFT code, r²SCAN+rVV10 single point with Bader charges (61 atoms, 90 k-points): 43 s on 16 vCPUs (AMD EPYC)."]}}